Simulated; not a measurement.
{"formula": "FeTe2", "space_group": "Pnnm", "property": "relaxed structure and ground state", "method": {"name": "BLYP", "program": "dft", "in_general": "The crystal is relaxed with density functional theory in a plane-wave PAW code, using BLYP, a GGA functional, with spin. DFT starts from a learned potential's guess (PET-MAD or PET-OMat) where that lies near the starting structure, and from the starting structure too where the guess goes far. A few collinear magnetic orders are tried wherever a moment survives, and the relaxation keeps the starting symmetry unless such an order lowers it. All this is at 0 K, for perfectly ordered crystals, without zero-point energy, spin–orbit coupling, a Hubbard U or long-range dispersion forces.", "caveats": ["Spin–orbit coupling, which is left out, may narrow or close this gap. In our tests on 257 tellurides, pooled over methods from PBE and r²SCAN to hybrids and G₀W₀, it took 0.2 eV off the gap in the median, and up to 0.6."]}, "structure": {"cell": {"a": 5.41, "b": 6.425, "c": 3.989}, "sites": [["Fe", "2a", 0, 0, 0], ["Te", "4g", 0.2266, 0.3626, 0]], "relaxed_in": "BLYP", "starting_structure": "a calculated one from the Materials Project", "before_relaxation": {"space_group": "Pnnm", "cell": {"a": 5.244, "b": 6.243, "c": 3.874}, "sites": [["Fe", "2a", 0, 0, 0], ["Te", "4g", 0.2243, 0.3628, 0]]}}, "values": {"volume_Å3_per_atom": 23.11, "density_g_per_cm3": 7.45, "formation_energy_eV_per_atom": -0.035, "band_gap_eV": 0.1, "least_direct_gap_eV": 0.63, "magnetic_order": "none"}, "notes_on_the_results": {"notes": ["Relaxed FeTe₂: space group Pnnm, 6 atoms in the primitive cell, 23.11 Å³ per atom, 7.45 g/cm³", "Neighbours: Fe has 6 Te (2 at 2.63 and 4 at 2.64 Å) [FeTe₆ octahedron, angles 82 to 98°]. Te has 3 Fe (1 at 2.63 and 2 at 2.64 Å) and 1 Te at 3.02 Å. The shortest Fe–Fe distance is 3.99 Å.", "Formation energy: −0.035 eV per atom, from ferromagnetic bcc Fe (space group Im-3m) and trigonal Te (space group P3_121).", "Magnetism: no moments. No lower state came from starting with parallel or opposed spins.", "Band gap (BLYP): 0.10 eV, indirect, from a point near k = (0.29, 0, 0) to the zone-boundary point k = (0, 0.5, 0.5). The least direct gap is 0.63 eV, at a point near k = (0, 0.22, 0). Spin–orbit coupling, which is left out, may narrow or close this gap. In our tests on 257 tellurides, pooled over methods from PBE and r²SCAN to hybrids and G₀W₀, it took 0.2 eV off the gap in the median, and up to 0.6. Here k is in the reciprocal axes of the conventional cell."]}, "run_times": {"this_calculation": ["The learned potential PET-OMat, first guess at the structure, which DFT may not use (6 atoms): 9 s on 4 vCPUs (AMD EPYC).", "BLYP single point, 14 runs: from 5 s (6 atoms, 90 k-points, light settings) to 32 s (12 atoms, 112 k-points, spin-polarised, light settings) on 4 vCPUs (Intel Xeon), summing to 3.6 min.", "BLYP relaxation (6 atoms, 144 k-points, 8 steps): 14 s on 4 vCPUs (Intel Xeon).", "BLYP single point with band energies, 2 runs (6 atoms, 160 k-points): 7 s (bands at 65 k-points) and 11 s (bands at 172 k-points) on 4 vCPUs (Intel Xeon).", "Together these used 17 vCPU-minutes."]}}